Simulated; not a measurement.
{"formula": "NaLi2GdBi2", "space_group": "P-3m1", "property": "magnetic ground state among collinear orders", "method": {"name": "r²SCAN", "program": "dft", "known_error": "On compounds whose moments are Gd's in our tests, it told rightly whether a magnet has a net moment or is an antiferromagnet in 74 of 88, and gave a net moment to 14 of the 68 antiferromagnets. Its competing phases and elements may have used any of our builds. Put on one zero, their energies agreed within 0.13 meV per atom in nine of ten, but about one magnetic run in fifty ended in another state."}, "notes": ["The moments are spins alone, and a site's is that within a sphere whose radius is about 0.4 of its atom's shortest bond.", "The values with spin–orbit coupling rest on a further run, with no atom moved and the spins started along c. All the others leave it out.", "Without spin–orbit coupling, the gap in r²SCAN of a compound of Pb, Bi or Po can be far wider than the real one, as it is in PbTe and Bi₂Te₃.", "With spin–orbit coupling a gap in r²SCAN is usually too narrow, so it needn't be nearer the real one than the gap without."], "caution": "Some of these results are doubtful; see the notes after them.", "values": {"magnetic_order": "antiferromagnetic", "kind_of_order_is_decided_in_this_method": true, "net_moment_μB_per_formula_unit": 0.0, "site_moments_μB": {"Gd": [7.08, -7.08]}, "with_spin_orbit": {"sizes_of_spin_moments_μB": {"Gd": 7.07}}, "without_it_on_the_same_k_points": {"sizes_of_spin_moments_μB": {"Gd": 7.08}}, "list_of_orders": [{"order": "the ground state's order (spins opposed in 2/3 of the Gd–Gd pairs at 4.74 Å and none at 7.57 Å)", "energy_meV_per_magnetic_atom": -2.5}, {"order": "spins opposed in 2/3 of the Gd–Gd pairs at 4.74 Å and all at 7.57 Å", "energy_meV_per_magnetic_atom": -1.8}, {"order": "spins opposed in none of the Gd–Gd pairs at 4.74 Å and all at 7.57 Å", "energy_meV_per_magnetic_atom": -1.5}, {"order": "parallel spins", "energy_meV_per_magnetic_atom": 0}]}, "structure": {"cell": {"a": 4.735, "c": 7.57}, "sites": [["Na", "1a", 0, 0, 0], ["Li", "2d", "1/3", "2/3", 0.1647], ["Gd", "1b", 0, 0, 0.5], ["Bi", "2d", "1/3", "2/3", 0.74]], "relaxed_in": "r²SCAN", "starting_structure": "a calculated one, made by putting other elements into a structure from the Materials Project or the Crystallography Open Database and relaxing it with the learned potential PET-OMat"}, "ground_state": {"method": "r²SCAN", "program": "dft", "energy_above_hull_meV_per_atom": 0}, "notes_on_the_results": {"notes": ["By their coarse meshes of k-points, the list's energies can be several meV off.", "Spins are opposed in 2/3 of the Gd–Gd pairs at 4.74 Å. The spins form alternating (100) layers, 4.1 Å apart.", "This is the lowest state found from four collinear starts. The list's distances and energies, per Gd, are from rougher runs with fewer k-points, on the structure relaxed from parallel spins. With the full k-points, and relaxed only where that promised a gain, this state lies 2.7 meV per Gd below parallel spins. Relaxing this order promised next to no gain, so its structure is the one to which the parallel start relaxed. In the list, the state at 0 is a metal."]}}